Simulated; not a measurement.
{"material": "amorphous Al₂SiO₅", "defect": "Cl in place of O", "method": "These results are calculated by density functional theory, in the hybrid HSE06 unless a key names another functional. The film is modelled by 6 periodic cells, with no surface, which were chosen from 8 for a low energy, a wide gap and few dangling bonds. First the learned potential PET-MAD-S 1.6 quenched them from the melt at about 70 K/ps, with springs to keep hot anions from pairing. r²SCAN then aged each by keeping whichever of over 100 local disturbances lowered it, and r²SCAN+rVV10 relaxed it to zero stress. Plain r²SCAN then relaxed its atoms once more. Each site is a random O atom of a cell. The film only relaxes about the defect, and isn't melted or annealed with it, so an impurity that was there during growth may be bonded otherwise. Our plane-wave PAW DFT code relaxed each charge at fixed volume and spin, first in r²SCAN (500 eV) from distorted starts and from the neighbouring charges' structures, and then in HSE06 (450 eV) from the best of those, at the k-point (¼, ¼, ¼), with Γ too for the band edges. Spin–orbit coupling and zero-point motion are left out. Charged cells have Kumagai and Oba's correction, and vertical levels that of Gake et al., both in our own code, with the film's dielectric constants from perturbation theory in r²SCAN, at Γ in one to three of its cells.", "known_error": "In our tests, mostly on vacancies, H and main-group guests in oxides and nitrides, a site's thermodynamic level in HSE06 moved by 0.05 eV in VASP at the same structures (root mean square), by 0.2 in a cell four times as large, and by 0.2 with 60% more starts, which moved a mean of six sites by 0.1. Most hardly moved, and a few by 1 eV or more. Those starts moved HSE06's vertical levels by 0.4 eV, and formation energies in both HSE06 and r²SCAN by 0.2, apart from two sites in Si₃N₄. Where we compared them, HSE06's gaps of such cells lay from about 1.5 eV under measured ones (SiO₂ and AlN) to about 1 over (Nb₂O₅), so whether a level near an edge is in a real film's gap isn't settled.", "check_against_measurements": "In HSE06, eleven vertical levels in amorphous oxides were 0.9 eV from measured absorption, photoemission and detrapping energies (root mean square), which misses our bar of 0.6, though an absorption also has the attraction that these leave out. The error in a change was 1.2 eV, against 2.1 for predicting none. HSE06's thermodynamic levels in two silicate glasses failed against redox potentials in melts: under 80% of pairs were in order, and changes were worse than predicting none. A melt compensates each charge and these cells don't, and the errors follow the defect's charge, by about 1 eV for each unit.", "warnings": ["Some of these results are doubtful; see the notes after them."], "definitions": "A level is the Fermi level at which two relaxed charges are equal in energy, whatever barrier lies between them. A vertical level keeps the atoms of its first charge, and has no attraction between electron and hole. Each method's edges are its own highest filled and lowest empty levels of the same cell with nothing added. They can be tail states, and they and the film's own traps can lie on the miscoordinated atoms that a fast quench leaves. U is the level at which a charge gains an electron less that at which it loses one. It is given only at sites where every carrier is on or beside the defect, so its mean needn't be the difference of the mean levels. A carrier counts as spread if under about half of it lies in a sphere of 15 atoms' volume. So small a cell can't hold a shallow, hydrogen-like state. A state with no unpaired electron is spin-restricted. Each method has its own state of each charge, which is the lowest that it found, except that one with a spread carrier has to be 0.7 eV lower to count, and one with a carrier trapped elsewhere 0.5 eV. Charges that weren't tried can be lower, as the film itself can trap further carriers. A bond is any contact within 0.45 Å of the covalent radii's sum that no third atom bridges at over 80°. Formation energies have the Fermi level at the method's own valence edge, and exchange atoms with Cl₂ molecules and O₂ molecules. They leave out what the glass itself gained, where undoing the defect shows a gain. An atom's spin or share is that in its Voronoi cell.", "charges_tried": ["+1", "0", "−1"], "site": "1 of 6", "place_angstrom": [10.37, 10.71, 7.55], "bonds_of_the_O_that_was_there_in_r2scan": "Si at 1.63, Al at 1.80, Al at 1.96 Å", "the_host_cells_atoms_by_number_of_bonds_in_r2scan": {"Al": {"4": 12, "5": 13, "6": 3}, "O": {"2": 24, "3": 45, "4": 1}, "Si": {"4": 14}}, "structure_before_relaxing_made_from_the_r2scan_host": {"lattice_angstrom": [[10.888, -0.079, 0.118], [-0.082, 11.377, -0.015], [0.118, -0.008, 10.495]], "positions_angstrom": {"Al1": [5.5, 3.49, 6.56], "Al2": [3.25, 6.73, 4.83], "Al3": [6.66, 0.63, 7.4], "Al4": [4.6, 1.28, 4.13], "Al5": [5.58, 9.27, 8.54], "Al6": [2.95, 8.2, 7.09], "Al7": [7.07, 10.8, 4.66], "Al8": [3.41, 3.93, 8.96], "Al9": [7.32, 7.3, 9.79], "Al10": [5.55, 6.61, 2.05], "Al11": [2.22, 10.09, 4.27], "Al12": [3.29, 8.35, 0.02], "Al13": [9.61, 1.82, 4.29], "Al14": [3.8, 2.05, 1.01], "Al15": [4.62, 9.95, 5.51], "Al16": [9.02, 7.96, 2.28], "Al17": [9.33, 3.24, 0.22], "Al18": [4.74, 3.98, 3.48], "Al19": [0.73, 3.46, 8.5], "Al20": [0.29, 7.69, 0.63], "Al21": [0.45, 5.85, 3.08], "Al22": [9.62, 0.6, 8.81], "Al23": [5.57, 4.76, 10.39], "Al24": [9.42, -0.14, 6.18], "Al25": [1.47, 1.46, 10.24], "Al26": [2.8, 3.67, 5.83], "Al27": [2.96, 6.21, 1.85], "Al28": [4.69, -0.07, 9.98], "O29": [5.91, 11.35, 5.91], "O30": [1.87, 6.25, 0.49], "O31": [9.1, 10.78, 9.96], "O32": [1.72, 8.86, 0.59], "O33": [4.51, 9.3, 7.14], "O34": [0.99, 4.33, 2.47], "O35": [4.35, 5.15, 2.04], "O36": [3.22, 8.73, 5.03], "O37": [10.42, 9.11, 1.55], "O38": [6.43, 4.31, 2.99], "O39": [10.54, 5.6, 7.31], "O40": [1.7, 6.98, 6.1], "O41": [3.65, 11.17, 4.59], "O42": [5.31, 0.79, 0.88], "O43": [8.51, 4.02, 7.63], "O44": [0.67, 11.32, 0.34], "O45": [1.83, 0.62, 6.98], "O46": [5.75, 11.18, 8.64], "O47": [1.2, 3.31, 6.74], "O48": [8.55, 3.14, 4.03], "O49": [3.86, 3.46, 7.25], "O50": [7.46, 1.96, 1.91], "O51": [10.23, 4.3, 9.44], "O52": [8.65, 0.37, 4.58], "O53": [5.95, 7.41, 8.39], "O54": [0.13, 1.73, 8.78], "O55": [10.65, 5.82, 4.75], "O56": [7.1, 9.13, 9.48], "O57": [8.29, 8.26, 0.65], "O58": [6.04, 5.1, 6.8], "O59": [0.31, 7.16, 9.46], "O60": [4.07, 7.54, 1.37], "O61": [4.59, 5.35, 8.96], "O62": [3.29, 0.87, 10.16], "O63": [10.76, 2.5, 0.82], "O64": [1.71, 10.34, 2.67], "O65": [2.11, 6.65, 3.3], "O66": [5.18, 2.76, 5.01], "O67": [10.33, 6.69, 2.04], "O68": [6.23, 6.29, 0.43], "O69": [0.82, 10.29, 5.3], "O70": [8.49, 6.39, 8.93], "O71": [5.0, 6.9, 3.96], "O72": [6.0, 9.29, 4.45], "O73": [4.32, 2.37, 2.73], "O74": [2.09, 2.12, 1.46], "O75": [2.94, 7.51, 8.95], "O76": [4.47, 9.56, 9.96], "O77": [8.22, 9.8, 5.94], "O78": [1.95, 5.09, 8.53], "O79": [2.09, 2.92, 9.43], "O80": [8.64, 4.15, 1.52], "O81": [7.24, 10.61, 1.37], "O82": [10.53, 1.4, 5.81], "O83": [4.4, 3.42, 10.45], "O84": [9.08, 8.65, 3.85], "O85": [10.01, 7.87, 6.25], "O86": [4.07, 6.78, 6.61], "O87": [3.51, 4.82, 4.71], "O88": [7.44, 7.35, 5.41], "O89": [6.46, 2.4, 7.64], "O90": [2.37, 2.19, 4.96], "O91": [6.1, 0.36, 3.41], "O92": [8.39, 0.65, 7.43], "O93": [6.95, 4.0, 9.73], "O94": [1.82, 9.41, 7.62], "O95": [7.05, 7.41, 2.75], "O96": [10.97, 1.81, 3.29], "O97": [8.54, 2.11, 9.55], "Si98": [5.19, 6.17, 7.63], "Si99": [6.59, 0.62, 1.87], "Si100": [9.37, 5.23, 8.34], "Si101": [0.11, 6.65, 5.99], "Si102": [1.21, 1.78, 6.04], "Si103": [7.61, 3.11, 8.62], "Si104": [8.76, 8.36, 5.39], "Si105": [0.76, 2.8, 2.06], "Si106": [6.39, 7.7, 4.22], "Si107": [1.0, 10.53, 6.9], "Si108": [7.76, 3.45, 2.67], "Si109": [1.74, 6.44, 9.34], "Si110": [7.97, 9.81, 0.13], "Si111": [0.88, 10.13, 1.33], "Cl112": [10.37, 10.71, 7.55]}}, "gap_in_hse06_ev": 5.77, "gap_in_r2scan_ev": 4.63, "levels": [{"charges": "+1/0", "above_valence_edge_in_hse06_ev": 5.03, "below_conduction_edge_in_hse06_ev": 0.74, "above_valence_edge_in_r2scan_ev": 4.06}, {"charges": "0/−1", "above_valence_edge_in_hse06_ev": 3.46, "below_conduction_edge_in_hse06_ev": 2.31, "above_valence_edge_in_r2scan_ev": 2.61, "notes_on_hse06": ["Here a carrier lies mainly on the film's atoms beyond the defect's first neighbours at charge −1, in a trap that the film has anyway or that the defect made."]}, {"charges": "+1/−1", "above_valence_edge_in_hse06_ev": 4.24, "below_conduction_edge_in_hse06_ev": 1.53, "above_valence_edge_in_r2scan_ev": 3.33, "notes_on_hse06": ["Here a carrier lies mainly on the film's atoms beyond the defect's first neighbours at charge −1, in a trap that the film has anyway or that the defect made."]}], "vertical_levels": [{"from_charge": "0", "to_charge": "+1", "above_valence_edge_in_hse06_ev": 2.08, "below_conduction_edge_in_hse06_ev": 3.69}], "states_in_hse06": [{"charge": "+1", "unpaired_electrons": 0, "lowest_of_the_charges_tried_at_fermi_levels": "below 4.24 eV", "formation_energy_in_hse06_ev": 0.8, "formation_energy_in_r2scan_ev": 1.64, "correction_included_in_hse06_ev": 0.35, "bonds_of_the_added_Cl": "Si at 2.08, Al at 2.36, Al at 2.63 Å", "unpaired_electrons_tried_in_either_method": [0], "starts": {"HSE06": 1, "r²SCAN": 8}, "largest_force_ev_per_angstrom": 0.022, "relaxed_positions_of_atoms_that_moved_over_0.15_angstrom": {"Al6": [3.09, 8.12, 7.07], "Al22": [9.4, 0.86, 9.04], "O31": [8.95, 10.94, 10.1], "O33": [4.67, 9.2, 7.08], "O69": [0.97, 10.28, 5.3], "O93": [6.84, 4.11, 9.73], "O94": [2.2, 9.5, 7.61], "O97": [8.44, 2.27, 9.62], "Si103": [7.53, 3.25, 8.64], "Si107": [1.3, 10.5, 6.84], "Cl112": [10.36, 10.1, 7.89]}}, {"charge": "0", "unpaired_electrons": 1, "carriers": "on or beside the defect", "formation_energy_in_hse06_ev": 5.83, "formation_energy_in_r2scan_ev": 5.69, "bonds_of_the_added_Cl": "Si at 2.23, Al at 2.43 Å", "shortest_new_or_shortened_unbridged_contacts_between_the_films_cations": ["Al24–Si107 at 2.66 Å"], "atoms_with_most_spin": [{"atom": "Al24", "spin": 0.32, "from_the_added_atom_angstrom": 2.9, "bonds": "O at 1.81, O at 1.84, O at 1.85, O at 1.94, Si at 2.66 Å"}, {"atom": "Si107", "spin": 0.23, "from_the_added_atom_angstrom": 2.2, "bonds": "O at 1.58, O at 1.63, O at 1.66, Cl at 2.23, Al at 2.66 Å"}, {"atom": "Cl112", "spin": 0.17}, {"atom": "O69", "spin": 0.1, "from_the_added_atom_angstrom": 3.6, "bonds": "Si at 1.63, Al at 1.72 Å"}], "unpaired_electrons_tried_in_either_method": [1], "starts": {"HSE06": 1, "r²SCAN": 13}, "largest_force_ev_per_angstrom": 0.032, "relaxed_positions_of_atoms_that_moved_over_0.15_angstrom": {"Al22": [9.47, 0.71, 9.05], "O31": [8.74, 11.11, 10.32], "O45": [1.6, 0.54, 6.95], "O64": [1.89, 10.31, 2.59], "O69": [0.85, 10.16, 5.11], "O81": [7.0, 10.49, 1.57], "O92": [8.48, 0.55, 7.53], "O94": [1.91, 9.42, 7.37], "Si107": [0.87, 10.41, 6.72], "Si110": [7.81, 9.86, 0.28], "Cl112": [10.35, 9.91, 8.52]}}, {"charge": "−1", "unpaired_electrons": 0, "carriers": "some trapped elsewhere in the film", "lowest_of_the_charges_tried_at_fermi_levels": "above 4.24 eV", "formation_energy_in_hse06_ev": 9.29, "formation_energy_in_r2scan_ev": 8.31, "correction_included_in_hse06_ev": 0.2, "bonds_of_the_added_Cl": "Al at 2.25 Å", "shortest_new_or_shortened_unbridged_contacts_between_the_films_cations": ["Al24–Si107 at 2.42 Å"], "trapped_pairs": [{"what": "a pair of electrons", "mainly_on": [{"atom": "Si107", "share": 0.31, "from_the_added_atom_angstrom": 3.1, "bonds": "O at 1.60, O at 1.64, O at 1.70, Al at 2.42 Å"}, {"atom": "Al24", "share": 0.24, "from_the_added_atom_angstrom": 3.5, "bonds": "O at 1.81, O at 1.88, O at 1.88, O at 2.05, Si at 2.42 Å"}]}], "other_minima": [{"uncorrected_energy_over_this_in_hse06_ev": 0.32, "unpaired_electrons": 0}], "unpaired_electrons_tried_in_either_method": [0, 2], "starts": {"HSE06": 4, "r²SCAN": 27}, "largest_force_ev_per_angstrom": 0.02, "relaxed_positions_of_atoms_that_moved_over_0.15_angstrom": {"Al10": [5.54, 6.79, 2.01], "Al11": [2.4, 10.01, 4.1], "Al16": [9.11, 8.13, 2.36], "Al20": [-0.21, 8.04, 0.21], "Al21": [0.42, 5.97, 2.91], "Al22": [9.45, 0.84, 9.09], "Al23": [5.47, 4.85, 10.5], "O30": [2.27, 5.92, 0.33], "O31": [8.7, 11.22, 10.3], "O32": [1.51, 8.78, 0.44], "O34": [0.83, 4.37, 2.4], "O35": [4.49, 5.21, 1.96], "O37": [10.38, 9.35, 1.7], "O45": [1.73, 0.47, 6.81], "O55": [10.6, 5.94, 4.58], "O56": [7.02, 9.15, 9.63], "O59": [0.31, 6.77, 9.57], "O64": [2.08, 10.24, 2.43], "O67": [10.33, 6.89, 1.9], "O69": [0.92, 10.22, 4.9], "O77": [8.15, 9.77, 6.09], "O81": [7.1, 10.47, 1.59], "O84": [8.97, 8.77, 3.93], "O92": [8.5, 0.53, 7.6], "O93": [6.83, 4.13, 9.73], "O94": [1.64, 9.34, 7.3], "O97": [8.51, 2.33, 9.57], "Si103": [7.56, 3.29, 8.64], "Si107": [0.77, 10.43, 6.52], "Si109": [1.8, 6.29, 9.36], "Si110": [7.9, 9.88, 0.25], "Cl112": [10.11, 9.19, 9.06]}}], "notes_on_the_results": {"warnings": ["HSE06 often shares a hole between two O in silica, as at five of our six sites of Al there, where spin resonance finds it on one."]}}